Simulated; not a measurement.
{"material": "amorphous Ni₆₉Si₁₉Mg₁₂", "family": "amorphous metals", "design": {"base": "Ni", "second": "Mg", "second_percent": 12, "third": "Si", "third_percent": 19, "fourth": null, "fourth_percent": 0}, "nominal_atomic_percent": {"Mg": 12.0, "Ni": 69.0, "Si": 19.0}, "method": "One cell of this glass, which learned potentials quenched from the melt and DFT then relaxed. One cell's values scatter about the glass's. So fast a quench leaves more disorder than a real glass has, and the composition may really crystallise or unmix. VASP then calculated the cells in r²SCAN at one k-point, without spin. A cell counts as relaxed if no force is over 0.15 eV/Å. For the moduli, our DFT code relaxed the atoms of this cell further, to a tolerance of 0.01 eV/Å, in r²SCAN at one k-point, at VASP's volume and with spin treated as in VASP. No atom moved by more than 0.07 Å. Our DFT code then relaxed the atoms again under each of six strains, at ±1%. A cell gives no moduli if an atom then moves by over 0.15 Å. One k-point is coarse for a metal, so a finer mesh could move the moduli either way. The moduli are Voigt's averages, an upper bound. Neighbours are counted within the mean of their solid-angle shells, and their means are over the atoms. The mean bond length averages each kind of bond's median. The formation energy is from the elements' crystals and molecules, whose runs had their own cutoff and k-meshes, with no correction.", "check_against_measurements": {"summary": "Against measurements on amorphous metals, this method's mean error, and its root-mean-square error in a change, were: density 3% high and 9% (31 cases); Young's modulus 9% low and 17% (58 cases, and 2 with no value). Over amorphous materials of all sorts, they were 1% high and 2% for 50 bond lengths, and 1% high and 13% for 53 coordination numbers. No formation energy or thermal conductivity was compared. Magnetisations were compared almost only for alloys rich in Fe, Co and Ni. The spins start parallel, so a dilute alloy can keep a moment here and really be no ferromagnet, as Co₄₅Y₅₅ did, with 0.12 T. Moduli for which DFT relaxed the atoms under strain, as here, weren't compared with measurements. In those that were, a learned potential proposed how the atoms shift, which relaxes them less fully, and so gives stiffer values. So this record's method is probably further below measured moduli, on average, than that comparison shows.", "properties": {"density": {"bar": "missed, with an error in a change of 9%, against a bar of 5.5% and 80% for predicting no change", "least_change_taken_as_resolved": "10%"}, "Young's modulus": {"bar": "unchecked", "least_change_taken_as_resolved": "22%"}}}, "atoms_in_the_cell": {"Mg": 12, "Ni": 69, "Si": 19}, "density_g_per_cm3": 6.962, "youngs_modulus_gpa": 123.93, "mean_coordination": 12.08, "mean_bond_length_angstrom": 2.529, "formation_energy_ev_per_atom": -0.271, "bulk_modulus_gpa": 161.286, "shear_modulus_gpa": 45.166, "failures": [], "structure_from_the_learned_potential": {"cubic_cell_side_angstrom": 10.518, "positions_angstrom": {"Mg": [[6.933, 10.118, 9.207], [6.995, 7.089, 3.558], [6.332, 5.798, 6.443], [7.605, 4.69, 0.489], [8.915, 9.461, 2.286], [1.628, 10.464, 7.847], [2.609, 4.846, 2.231], [0.558, 4.327, 9.662], [2.981, 1.941, 9.546], [5.591, 2.71, 6.158], [7.055, 3.985, 4.034], [2.533, 0.604, 1.892]], "Ni": [[2.002, 3.555, 7.704], [3.349, 3.402, 5.494], [6.23, 1.47, 3.939], [1.427, 2.928, 1.014], [3.913, 9.586, 5.973], [6.081, 0.219, 6.513], [3.054, 4.416, 10.2], [9.928, 3.137, 5.015], [5.026, 0.131, 2.213], [4.712, 5.093, 4.466], [4.261, 6.812, 2.921], [5.275, 3.571, 10.305], [9.705, 6.451, 9.768], [2.497, 8.674, 0.852], [4.361, 3.878, 8.063], [5.292, 8.101, 9.702], [0.49, 5.129, 3.774], [0.651, 10.044, 0.064], [9.859, 7.232, 3.464], [7.391, 7.898, 7.83], [3.321, 9.024, 3.496], [0.538, 8.283, 8.939], [7.62, 10.07, 4.49], [8.019, 5.516, 8.342], [10.12, 4.683, 7.174], [2.32, 7.891, 6.555], [0.875, 9.417, 2.583], [5.398, 1.567, 8.598], [3.87, 6.532, 0.537], [1.374, 6.148, 7.971], [3.45, 5.565, 6.591], [8.563, 7.767, 5.588], [9.893, 0.764, 6.121], [9.334, 2.904, 0.758], [3.81, 2.701, 1.455], [1.501, 2.003, 5.865], [8.941, 3.37, 8.883], [8.582, 7.013, 1.394], [9.624, 10.385, 8.47], [1.663, 6.548, 10.339], [7.373, 0.682, 1.52], [1.933, 2.722, 3.543], [6.786, 8.972, 1.036], [3.566, 1.385, 6.975], [2.492, 6.22, 4.531], [1.738, 10.206, 5.188], [8.003, 3.711, 6.551], [5.724, 5.731, 9.219], [7.931, 1.511, 7.657], [8.984, 8.851, 10.209], [6.32, 2.732, 1.909], [0.016, 8.875, 6.669], [1.706, 7.108, 2.436], [7.339, 2.132, 10.097], [4.145, 10.156, 10.339], [0.344, 1.78, 9.638], [3.698, 1.064, 4.473], [4.701, 7.668, 7.435], [0.086, 5.454, 1.369], [8.814, 5.047, 2.792], [5.143, 4.75, 2.036], [8.832, 5.471, 5.135], [8.614, 1.826, 3.202], [6.084, 6.686, 1.195], [2.906, 8.366, 9.006], [0.037, 1.108, 1.809], [0.335, 6.58, 5.732], [9.935, 9.5, 4.514], [6.26, 8.413, 5.726]], "Si": [[4.43, 9.959, 8.1], [7.955, 1.718, 5.382], [5.394, 1.37, 0.372], [0.184, 7.865, 0.914], [4.628, 8.537, 1.519], [8.242, 9.762, 6.693], [5.343, 9.916, 4.302], [9.599, 6.995, 7.557], [9.091, 0.687, 0.038], [6.651, 3.625, 8.45], [3.526, 6.148, 8.77], [1.284, 8.148, 4.462], [1.401, 4.519, 5.739], [10.373, 3.33, 2.661], [4.312, 7.384, 5.181], [10.447, 2.403, 7.512], [7.405, 7.221, 9.969], [4.516, 2.983, 3.545], [0.337, 1.041, 4.02]]}}, "structure_relaxed_by_dft": {"cubic_cell_side_angstrom": 10.516, "positions_angstrom": {"Mg": [[6.903, 10.117, 9.177], [7.02, 7.058, 3.576], [6.355, 5.862, 6.474], [7.606, 4.693, 0.482], [8.914, 9.434, 2.267], [1.566, 0.004, 7.767], [2.634, 4.793, 2.271], [0.515, 4.318, 9.66], [2.983, 1.88, 9.591], [5.51, 2.802, 6.165], [7.058, 4.006, 4.056], [2.589, 0.555, 1.891]], "Ni": [[1.945, 3.372, 7.736], [3.258, 3.454, 5.417], [6.221, 1.489, 3.932], [1.454, 2.914, 0.994], [3.887, 9.59, 5.981], [6.007, 0.32, 6.458], [2.992, 4.413, 10.159], [9.84, 3.161, 5.025], [5.134, 0.067, 2.216], [4.749, 5.107, 4.508], [4.28, 6.805, 2.981], [5.24, 3.596, 10.336], [9.716, 6.463, 9.746], [2.535, 8.649, 0.829], [4.312, 3.886, 8.114], [5.253, 8.059, 9.726], [0.525, 5.048, 3.829], [0.688, 10.026, 0.022], [9.936, 7.177, 3.408], [7.464, 7.896, 7.848], [3.369, 9.034, 3.478], [0.523, 8.29, 8.875], [7.621, 10.094, 4.476], [7.997, 5.511, 8.393], [10.062, 4.666, 7.187], [2.32, 7.87, 6.552], [0.895, 9.393, 2.547], [5.366, 1.579, 8.623], [3.861, 6.473, 0.591], [1.397, 6.07, 7.934], [3.545, 5.579, 6.64], [8.56, 7.799, 5.552], [9.826, 0.75, 6.03], [9.297, 2.891, 0.804], [3.825, 2.68, 1.494], [1.428, 2.037, 5.799], [8.917, 3.361, 8.899], [8.594, 6.996, 1.391], [9.598, 10.419, 8.418], [1.671, 6.553, 10.302], [7.413, 0.701, 1.509], [1.988, 2.593, 3.482], [6.783, 9.001, 0.992], [3.517, 1.439, 6.962], [2.508, 6.178, 4.571], [1.743, 10.214, 5.135], [7.931, 3.742, 6.564], [5.705, 5.719, 9.238], [7.89, 1.531, 7.656], [8.991, 8.853, 10.168], [6.418, 2.76, 1.921], [10.514, 8.865, 6.633], [1.766, 7.07, 2.397], [7.327, 2.135, 10.084], [4.25, 10.146, 10.375], [0.342, 1.78, 9.624], [3.721, 1.078, 4.483], [4.703, 7.737, 7.462], [0.142, 5.436, 1.389], [8.842, 4.975, 2.772], [5.181, 4.75, 2.084], [8.824, 5.494, 5.112], [8.632, 1.775, 3.243], [6.102, 6.693, 1.23], [2.875, 8.501, 8.991], [0.054, 1.082, 1.767], [0.327, 6.601, 5.698], [9.951, 9.452, 4.463], [6.266, 8.457, 5.758]], "Si": [[4.377, 10.05, 8.099], [7.878, 1.746, 5.407], [5.413, 1.405, 0.416], [0.197, 7.852, 0.903], [4.656, 8.487, 1.549], [8.173, 9.79, 6.696], [5.343, 9.926, 4.333], [9.589, 6.947, 7.509], [9.102, 0.679, 0.006], [6.619, 3.637, 8.47], [3.52, 6.259, 8.808], [1.345, 8.142, 4.428], [1.405, 4.588, 5.892], [10.423, 3.273, 2.666], [4.307, 7.401, 5.21], [10.344, 2.347, 7.49], [7.382, 7.214, 9.98], [4.543, 3.008, 3.554], [0.324, 1.008, 3.973]]}}, "run_times": ["tight r²SCAN relaxation in our DFT code, 6 runs (100 atoms): 26 to 50 s each on 16 vCPUs (AMD EPYC).", "r²SCAN relaxations in our DFT code at a strain of each sign, 18 runs (100 atoms): 37 to 150 s each on 16 vCPUs (AMD EPYC)."]}